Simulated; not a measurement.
{"formula": "LaYCo2", "space_group": "Pmc2_1", "property": "orbital make-up of the electronic states", "method": {"name": "r²SCAN, with Löwdin's projections of the states", "program": "our DFT code", "known_error": "In our tests on 61 crystals, our DFT code and VASP agreed within 0.05 eV on a centre and 1 point on a share nine times in ten, but another choice of orbitals often changes a share by 10 to 60% of itself, and typically moves a centre by 0.1 eV, or by 0.3 for an early metal's d and 0.7 for a metal's p."}, "notes": ["Our DFT code projects the states on free atoms' orbitals, made orthogonal by Löwdin's method, and our own script averages over energy, so counts and shares are approximate.", "A shell's centre is the mean energy of the middle 80% of its filled states, over all its element's atoms, and its marks are the means around their 10% and 90% points. Its count includes its share of the bonds, so a formally empty shell has one too.", "Energies are from the Fermi level, and states are counted down to −12 eV, or −17 for La 5d and Y 4d. A shell may have gaps between its marks, so its centre is a mean and needn't be a level. Weight in a distant band can pull a mark far out, and the centre too.", "Densities of states are of both spins, and are converged to about 5%, except beside narrow peaks and in dips. Those at the Fermi level are averaged over about 0.1 eV, so beside a steep edge they take in its tail.", "The rest of the states lies in shells that aren't named, such as most elements' outer s, or in no orbital, as between the atoms. Most metals' empty p shells aren't projected on, so their neighbours' counts and shares take in part of that weight.", "The d shells of La and Y are wide enough to take in part of the neighbours' states, so their weight in the filled states and at the Fermi level can be too high.", "The f shell of La is empty in the free atom, so its count is mixed in from other states, and its weight in the filled states and at the Fermi level depends much on the projection.", "The remaining notes are on the crystal's structure and ground state.", "r²SCAN puts the magnetic metals Cr, Fe and Co too low in energy beside many of their compounds, so one that has been made can seem unstable, most of all where that element is among its competing phases.", "r²SCAN can give a metal moments that are too large, or that the real one lacks, and can choose the wrong order."], "structure": {"cell": {"a": 3.951, "b": 6.046, "c": 7.731}, "sites": [["La", "2a", 0, 0.1119, 0], ["Y", "2b", 0.5, 0.3868, 0.3657], ["Co", "2a", 0, 0.3583, 0.6575], ["Co", "2b", 0.5, 0.1922, 0.7027]], "relaxed_in": "r²SCAN", "starting_structure": "a calculated one from the Alexandria database"}, "values": {"filled_shells": {"La 5d": {"electrons_per_atom": 2.4, "centre_eV": -1.79, "lower_mark_eV": -3.7, "upper_mark_eV": -0.4}, "La 4f": {"electrons_per_atom": 0.2, "centre_eV": -1.36, "lower_mark_eV": -3.0, "upper_mark_eV": -0.3}, "Y 4d": {"electrons_per_atom": 2.0, "centre_eV": -1.79, "lower_mark_eV": -3.7, "upper_mark_eV": -0.4}, "Co 3d": {"electrons_per_atom": 7.8, "centre_eV": -2.22, "lower_mark_eV": -3.7, "upper_mark_eV": -0.8}}, "states_at_the_fermi_level_per_eV_per_atom": 0.45, "mean_states_per_eV_per_atom_in_ranges_from_the_fermi_level": {"−1.5 to 0 eV": 1.07, "−0.3 to 0 eV": 0.53, "0 to 0.3 eV": 0.93, "0 to 1.5 eV": 1.27}, "shares_at_the_fermi_level_percent": {"Co 3d": 34, "La 5d": 26, "Y 4d": 22, "La 4f": 2, "the rest": 17}, "states_at_the_fermi_level_per_eV_per_atom_of_its_element": {"La 5d": 0.46, "La 4f": 0.034, "Y 4d": 0.39, "Co 3d": 0.3}}, "ground_state": {"method": "r²SCAN", "program": "our DFT code", "energy_above_hull_meV_per_atom": 96, "magnetic_order": "antiferromagnetic"}, "notes_on_the_results": {"notes": ["Within 1.5 eV of the Fermi level the density of states, per eV and atom and averaged over about 0.1 eV, is highest (1.75) at +0.80 eV. Within 1.5 eV of the Fermi level it is lowest (0.39) at −0.05 eV."]}, "run_times": {"this_property": ["Our DFT code, r²SCAN single point with density of states (8 atoms, 270 k-points, 1,683-point k-mesh for the density of states, spin-polarised): 4.8 min on 16 vCPUs (Intel Xeon)."]}}